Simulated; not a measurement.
{"formula": "Pt12Ga3Sn", "space_group": "P4/mmm", "property": "Mössbauer parameters", "of": {"nucleus": "119Sn"}, "method": {"name": "r²SCAN", "program": "dft", "known_error": "In our tests its isomer shifts missed 27 measured ones by 0.12 mm/s on average, and its splittings were typically a quarter off, and too large for tin(II)."}, "notes": ["The parameters are for atoms at rest. Velocities are for the γ ray of 23.87 keV. The splitting has the sign of eQVzz, for the excited level's tabulated quadrupole moment Q of −132 mb (Stone, IAEA, INDC(NDS)-0833, 2021).", "The isomer shift is against CaSnO₃ or SnO₂, from the density at the nucleus by a straight line that is fitted to the measured shifts of 27 sites. How well it ranks similar crystals hasn't been tested.", "Spin–orbit coupling is left out, which can move the gradients at and beside Pt and Sn. In our tests it moved some heavy elements' by next to nothing, and Bi's in Bi₂Se₃ by over half."], "values": {"sites": {"Sn": {"isomer_shift_mm_per_s": 1.49, "quadrupole_splitting_mm_per_s": -0.23, "Vzz_1e21_V_per_m2": 2.8, "asymmetry": 0, "Vzz_axis": "along c"}}}, "structure": {"cell": {"a": 3.937, "c": 15.754}, "sites": [["Pt", "1a", 0, 0, 0], ["Pt", "1b", 0, 0, 0.5], ["Pt", "2g", 0, 0, 0.2461], ["Pt", "4i", 0, 0.5, 0.123], ["Pt", "4i", 0, 0.5, 0.3684], ["Ga", "1c", 0.5, 0.5, 0], ["Ga", "2h", 0.5, 0.5, 0.2443], ["Sn", "1d", 0.5, 0.5, 0.5]], "relaxed_in": "r²SCAN", "starting_structure": "a calculated one from the Alexandria database"}, "ground_state": {"method": "r²SCAN", "program": "dft", "energy_above_hull_meV_per_atom": 12, "magnetic_order": "none"}, "notes_on_the_results": {"notes": ["By Löwdin's projections, Sn's valence shell holds 1.46 s and 2.57 p electrons, of which the p orbital along the axis of Vzz holds 0.84 electrons, and the two across it 0.87 each on average. These counts move charge from anions to cations, so they compare only between sites with like neighbours, and to about 0.03 electron. In our tests an imbalance of under 0.2 electron followed the gradient poorly. In a few test crystals an s electron was worth about +3.6 mm/s of shift, and a p electron −0.4."]}, "run_times": {"this_property": ["r²SCAN single point with electric field gradients (16 atoms, 768 k-points): 17 s on 16 vCPUs (AMD EPYC).", "r²SCAN single point with electric field gradients (16 atoms, 392 k-points): 27 s on 4 vCPUs (AMD EPYC).", "r²SCAN single point (16 atoms, 864 k-points): 36 s on 16 vCPUs (Intel Xeon).", "Together these used 16 vCPU-minutes."]}}